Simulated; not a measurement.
{"formula": "Y2GaSnGe", "space_group": "Pmmn", "property": "electric field gradients and quadrupole couplings", "method": {"name": "r²SCAN", "program": "dft", "known_error": "In our tests on 74 crystals, 83 quadrupole couplings of various elements lay typically 10% from the measured ones, and within 25% four times in five, though small ones can be far off."}, "notes": ["The gradients are for atoms at rest. Vzz is the tensor's principal value of largest size. A coupling is the size of eQVzz/h, for the isotope's tabulated quadrupole moment Q (Stone, IAEA, INDC(NDS)-0833, 2021).", "Spin–orbit coupling is left out, which can move the gradients at and beside Sn. In our tests it moved some heavy elements' by next to nothing, and Bi's in Bi₂Se₃ by over half."], "caution": "Some of these results are doubtful; see the notes after them.", "values": {"sites": {"Y": {"Vzz_1e21_V_per_m2": -1.98, "asymmetry": 0.96}, "Ga": {"Vzz_1e21_V_per_m2": -7.03, "asymmetry": 0.43, "Vzz_axis": "along b", "isotope": "69Ga", "quadrupole_coupling_size_MHz": 29.1, "highest_NQR_line_MHz": 15.0}, "Sn": {"Vzz_1e21_V_per_m2": -20.1, "asymmetry": 0.74}, "Ge": {"Vzz_1e21_V_per_m2": -10.5, "asymmetry": 0.75, "isotope": "73Ge", "quadrupole_coupling_size_MHz": 50.0, "highest_NQR_line_MHz": 7.94}}}, "structure": {"origin_choice": 2, "cell": {"a": 4.236, "b": 8.656, "c": 6.337}, "sites": [["Y", "4e", 0.25, 0.5325, 0.2468], ["Ga", "2a", 0.25, 0.25, 0.5523], ["Sn", "2b", 0.25, 0.75, 0.7276], ["Ge", "2a", 0.25, 0.25, 0.9445]], "relaxed_in": "r²SCAN", "starting_structure": "a calculated one from the Alexandria database"}, "ground_state": {"method": "r²SCAN", "program": "dft", "energy_above_hull_meV_per_atom": 69, "magnetic_order": "none"}, "notes_on_the_results": {"notes": ["By Löwdin's projections, Ga's p orbital along the axis of Vzz holds 1.01 electrons, and the two across it 0.75 each on average. These counts move charge from anions to cations, so they compare only between sites with like neighbours, and to about 0.03 electron. In our tests such counts followed large changes of a gradient, but not always those of about 10%.", "At Y, Sn and Ge, a coarser mesh of k-points may change the gradient by up to a quarter, or by 0.04 × 10²¹ V/m² where it is small.", "Where the asymmetry is near 1, Vzz's sign and axis say little."]}, "run_times": {"this_property": ["r²SCAN single point with electric field gradients, 2 runs (10 atoms): 14 s (864 k-points) and 25 s (1,760 k-points) on 16 vCPUs (AMD EPYC).", "r²SCAN single point (10 atoms, 360 k-points): 34 s on 4 vCPUs (AMD EPYC).", "Together these used 13 vCPU-minutes."]}}